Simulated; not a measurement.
{"formula": "Pt", "space_group": "Im-3m", "property": "band gap", "method": {"name": "HSE06, without phonons or spin–orbit coupling", "program": "dft", "known_error": "In our tests HSE06 closed several narrow gaps, of up to 0.3 eV, and an optical one of 0.75 eV. A zero can also be false where the real crystal has a lower symmetry."}, "caution": "The crystal's structure or ground state is in some doubt; see the notes after the results.", "structure": {"cell": {"a": 3.14}, "sites": [["Pt", "2a", 0, 0, 0]], "relaxed_in": "r²SCAN", "starting_structure": "a calculated one from the Alexandria database"}, "values": {"band_gap_eV": 0.0, "band_gap_with_spin_orbit_eV": null}, "measured": ["Measured on Pt (Fm-3m): band gap 0 eV (a metal, no gap)."], "ground_state": {"method": "r²SCAN", "program": "dft", "energy_above_hull_meV_per_atom": 95, "band_gap_eV": 0.0, "band_gap_with_spin_orbit_eV": 0.0, "magnetic_order": "none"}, "notes_on_the_results": {"notes": ["HSE06 with spin–orbit coupling wasn't run, since so plain a metal would have no gap with it either.", "The remaining notes are on the crystal's structure and ground state.", "Another structure of this formula, a measured one (COD 4334349) in space group Fm-3m, lies 93 meV per atom below the crystal."]}, "run_times": {"this_property": ["HSE06 single point with band energies (1 atom, 10×10×10 k-mesh, bands at 6 k-points): 6 s on 16 vCPUs (AMD EPYC)."]}}